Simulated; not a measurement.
{"formula": "Rb3ScPu2Te6", "space_group": "C2/m", "property": "band gap", "method": {"name": "HSE06, without phonons or spin–orbit coupling", "program": "dft", "known_error": "We have no test on such magnets, and in our tests on four magnetic dioxides of actinides HSE06 missed the measured gap by 0.3 eV on average."}, "notes": ["Whether the gap is direct is judged in the zone of the magnetic cell, which is twice as large as the crystal's primitive cell and folds its bands.", "Spin–orbit coupling, which is left out, splits a partly filled f shell, and may change this gap markedly.", "The remaining notes are on the crystal's structure and ground state.", "A partly filled 5f shell has several states in r²SCAN, and a calculation can end in one that is up to 0.1 eV per atom above the lowest, with another gap and another ranking of the magnetic orders.", "r²SCAN+rVV10 can choose the wrong magnetic order, or give one to a crystal that really has none."], "caution": "The crystal's structure or ground state is in some doubt; see the notes after the results.", "structure": {"cell": {"a": 7.776, "b": 13.634, "c": 8.772, "beta": 107.53}, "sites": [["Rb", "2a", 0, 0, 0], ["Rb", "4g", 0, 0.3279, 0], ["Sc", "2d", 0, 0.5, 0.5], ["Pu", "4h", 0, 0.1658, 0.5], ["Te", "4i", 0.2497, 0, 0.7012], ["Te", "8j", 0.2244, 0.3415, 0.6982]], "relaxed_in": "r²SCAN+rVV10", "starting_structure": "a calculated one from the Alexandria database"}, "values": {"band_gap_eV": 1.84, "gap_type": "indirect", "least_direct_gap_eV": 1.92, "band_gap_with_spin_orbit_eV": null}, "ground_state": {"method": "r²SCAN+rVV10", "program": "dft", "energy_above_hull_meV_per_atom": 6, "band_gap_eV": 0.65, "band_gap_with_spin_orbit_eV": 0.57, "magnetic_order": "antiferromagnetic", "kind_of_order_is_decided_in_this_method": false}, "notes_on_the_results": {"notes": ["HSE06 with spin–orbit coupling isn't set up here for magnets. The change that the coupling makes in r²SCAN+rVV10 would leave a gap of 1.76 eV, but what it does to this partly filled shell there needn't hold in HSE06.", "The remaining notes are on the crystal's structure and ground state.", "The ground state's moments on plutonium are the spins alone, without the orbital moments that spin–orbit coupling brings. The real moments on plutonium, and their order, may be quite different, or they may vanish.", "The magnetic order is undecided, since the lowest states are too close to rank with confidence.", "The gap depends on the order: in r²SCAN+rVV10 and on the same k-points, another state, with a net moment of 10.0 μB per formula unit, has a gap that is 0.31 eV narrower.", "The ground state's band edges weren't searched for again with spin–orbit coupling, so its gap with that may be too wide."]}, "run_times": {"this_property": ["HSE06 single point with band energies, 2 runs (24 atoms, 8 k-points, bands at 3 k-points, spin-polarised): 20 to 72 min each on 32 vCPUs (Intel Xeon).", "PBEsol+U single point, 2 runs (24 atoms, 4 k-points, spin-polarised): 74 to 82 s each on 4 vCPUs (Intel Xeon).", "PBEsol+U search for the lowest filling of the orbitals (24 atoms, 4 k-points, spin-polarised, light settings): 10 min on 16 vCPUs (Intel Xeon).", "Together these used 52 vCPU-hours."]}}